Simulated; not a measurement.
{"formula": "Sr4AlGe3", "space_group": "Pmm2", "property": "relaxed structure and formation energy", "method": {"name": "r²SCAN", "program": "dft", "known_error": "On alloys and other crystals with few anions or none in our tests, it missed measured formation enthalpies by 0.05 eV per atom and volumes by 1.5% on average. Its competing phases and elements may have used any of our builds. Put on one zero, their energies agreed within 0.13 meV per atom in nine of ten, but about one magnetic run in fifty ended in another state."}, "notes": ["A learned potential took the relaxation's first steps, and DFT finished it. No distortion of lower symmetry was looked for, except any that an order of spins or orbitals brings, so the crystal may be unstable against one.", "The hull is built from a list of measured and predicted phases of these elements, in the same method. Most of those were relaxed by a learned potential and then loosely by DFT, which in a few left the potential's cell as it was.", "The states at the Fermi level are averaged over about 0.1 eV.", "A label such as Sr1 counts that element's sites, in the structure's order.", "The formation energy is relative to fcc Sr (ferromagnetic in r²SCAN, unlike the real metal; the moments lower that metal by about 8 meV per Sr atom), fcc Al and diamond Ge.", "Our list of phases has no other structure of this formula, so none was compared."], "values": {"formation_energy_eV_per_atom": -0.63, "energy_above_hull_meV_per_atom": 25, "cohesive_energy_eV_per_atom": 3.43, "band_gap_eV": 0.0, "states_at_fermi_level_per_eV_per_atom": 0.26, "unenhanced_sommerfeld_coefficient_mJ_per_K2_per_mol_of_atoms": 0.61, "density_g_per_cm3": 4.14, "volume_Å3_per_atom": 29.86, "magnetic_order": "none", "dimensions_of_bonding": 3, "is_polar": true, "nearest_neighbours_Å": {"Al–Ge": 2.61, "Ge–Ge": 2.65, "Sr–Ge": 3.31, "Sr–Al": 3.36}, "neighbours": {"Sr1": "6 Ge (4 at 3.31 and 2 at 3.36 Å), 1 Al at 3.60 Å and 8 Sr (2 at 3.77, 4 at 4.17 and 2 at 4.25 Å)", "Sr2": "5 Ge (4 at 3.32 and 1 at 3.33 Å), 2 Al at 3.37 Å and 6 Sr (2 at 3.93 and 4 at 4.12 Å)", "Sr3": "7 Ge (4 at 3.31, 2 at 3.37 and 1 at 3.39 Å) and 6 Sr (2 at 3.77 and 4 at 4.12 Å)", "Sr4": "4 Al at 3.36 Å, 3 Ge (1 at 3.40 and 2 at 3.46 Å) and 8 Sr (2 at 3.93, 4 at 4.17 and 2 at 4.25 Å)", "Al": "2 Ge at 2.61 Å (109° apart) and 7 Sr (4 at 3.36, 2 at 3.37 and 1 at 3.60 Å)", "Ge1 and Ge3": "2 Ge at 2.65 Å (107° apart) and 7 Sr at 3.31 to 3.40 Å", "Ge2": "2 Al at 2.61 Å (109° apart) and 7 Sr (4 at 3.32, 1 at 3.39 and 2 at 3.46 Å)"}, "lowest_mixture_of_other_formulas": [{"formula": "Sr3Al2Ge2", "space_group": "Immm", "share_of_atoms": 0.438, "formation_energy_eV_per_atom": -0.602, "structure_is_from": "the Materials Project"}, {"formula": "SrGe", "space_group": "Cmcm", "share_of_atoms": 0.375, "formation_energy_eV_per_atom": -0.721, "structure_is_from": "the Materials Project"}, {"formula": "Sr2Ge", "space_group": "Pnma", "share_of_atoms": 0.188, "formation_energy_eV_per_atom": -0.649, "structure_is_from": "the Materials Project"}], "energy_above_that_mixture_meV_per_atom": 25}, "structure": {"cell": {"a": 4.252, "b": 4.834, "c": 11.62}, "sites": [["Sr", "1a", 0, 0, 0], ["Sr", "1b", 0, 0.5, 0.4882], ["Sr", "1c", 0.5, 0, 0.2676], ["Sr", "1d", 0.5, 0.5, 0.7725], ["Al", "1a", 0, 0, 0.6904], ["Ge", "1b", 0, 0.5, 0.2013], ["Ge", "1c", 0.5, 0, 0.5595], ["Ge", "1d", 0.5, 0.5, 0.065]], "relaxed_in": "r²SCAN", "before_relaxation": {"source": "a guess, made by putting other elements into a structure that a learned potential had relaxed, and scaling its cell", "space_group": "Pmm2", "cell": {"a": 4.349, "b": 4.792, "c": 11.574}, "sites": [["Sr", "1a", 0, 0, 0], ["Sr", "1b", 0, 0.5, 0.4831], ["Sr", "1c", 0.5, 0, 0.2633], ["Sr", "1d", 0.5, 0.5, 0.7706], ["Al", "1a", 0, 0, 0.6961], ["Ge", "1b", 0, 0.5, 0.1975], ["Ge", "1c", 0.5, 0, 0.5483], ["Ge", "1d", 0.5, 0.5, 0.0629]]}}, "notes_on_the_results": {"notes": ["No moments survive from a start with parallel spins."]}, "run_times": {"relaxation_and_ground_state": ["The learned potential PET-MAD, first guess at the structure, which DFT may not use (8 atoms): 14 s on 4 vCPUs (Intel Xeon).", "r²SCAN single point, 4 runs (8 atoms): from 12 s (128 k-points, light settings) to 20 s (378 k-points) on 4 vCPUs (AMD EPYC), summing to 64 s.", "r²SCAN relaxation (8 atoms, 168 k-points, 6 steps): 12 s on 16 vCPUs (AMD EPYC).", "r²SCAN single point with band energies (8 atoms, 192 k-points, bands at 186 k-points): 11 s on 16 vCPUs (AMD EPYC).", "Together these used 11 vCPU-minutes."]}}